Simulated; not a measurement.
{"formula": "Ag5Zn", "space_group": "P4/mmm", "property": "optical response and colour of a metal", "method": {"name": "r²SCAN", "program": "dft", "known_error": "In our tests on 21 metals, its reflectance near 633 nm missed the measured one by 4 percentage points in the median, but by 19 to 28 in copper, TiN and AuAl₂, and in an earlier test by 38 in VN."}, "notes": ["The spectrum is that of independent particles, without local fields or spin–orbit coupling. The free electrons' damping isn't calculated, but taken as 0.1 eV. The transitions between bands are smeared by 0.1 eV, and their lifetimes, which would smooth peaks and dips, are left out.", "A reflectance is a flat surface's at normal incidence, and the colour is that of its mirror reflection in daylight. They and ε are means over polarisations. The film is free-standing and has that mean ε, and the sunlight is AM1.5G. The sphere is far smaller than the wavelength, and a value for a range is a mean over photon energy.", "r²SCAN puts the filled d bands of Ag too high, so any transitions from them begin too low, in a true metal by some tenths of an eV.", "The lowest plasmon is taken as the first energy at which ε₁ rises through zero with an ε₂ under 2, or under 5 if that zero is sharp."], "values": {"unscreened_plasma_energy_of_free_electrons_eV": 8.6, "polarisation_of_plasmon_and_onset": "none, as they are those of the mean ε", "lowest_plasmon_eV": null, "interband_onset_eV": null, "reflectance_percent": {"450 nm": 89, "550 nm": 94, "633 nm": 94, "650 nm": 94}, "permittivity_at_633_nm": {"ε1": -20, "ε2": 3.0}, "interband_ε2": {"0.5 eV": 43, "0.75 eV": 34, "1 eV": 9.4, "1.25 eV": 6.4, "1.5 eV": 6.2, "2 eV": 1.9, "3 eV": 1.7, "5 eV": 3.8}, "plasmonic_quality_−ε1/ε2_at_633_nm": 6.7, "colour_CIELAB": {"L*": 97, "a*": -2, "b*": 5, "C*": 5}, "sunlight_absorbed_by_an_opaque_piece_percent": 10, "daylight_through_a_10_nm_film_percent": 50, "width_of_hyperbolic_range_eV": 0.0, "absorption_of_a_small_sphere_in_water_um2_per_um3": {"400 to 700 nm": 40, "700 to 1350 nm": 0.86}, "mean_interband_ε2_from_800_to_2500_nm": 18}, "structure": {"cell": {"a": 2.914, "c": 11.798}, "sites": [["Ag", "1a", 0, 0, 0], ["Ag", "2g", 0, 0, 0.3466], ["Ag", "2h", 0.5, 0.5, 0.1725], ["Zn", "1d", 0.5, 0.5, 0.5]], "relaxed_in": "r²SCAN", "starting_structure": "a calculated one from the Alexandria database"}, "ground_state": {"method": "r²SCAN", "program": "dft", "energy_above_hull_meV_per_atom": 7, "magnetic_order": "none"}, "notes_on_the_results": {"notes": ["The free electrons' plasma energy is 8.60 eV (8.6 across c and 8.7 along c). The mean ε₁ first rises through zero at 7.01 eV, but with an ε₂ of 2.2 that is too damped to count as a plasmon. With such a loss a zero counts only if its width is under a fifth of its energy, and this one's width is more than that energy. The mean ε has no plasmon up to 24 eV. By axis, the lowest plasmons are: none under 8 eV (a zero at 6.89 eV is too damped) across c and 7.13 eV along c.", "Up to 8 eV, the mean ε₂ of the transitions between bands has a local peak of 4.9 at 4.0 eV. It is already over 1 at 0.3 eV, the lowest energy that is looked at, so no onset is given. But it falls under 1 higher up. Counting only energies below 5 eV, it stays there longest from 2.39 eV, and that stretch ends at 2.91 eV.", "At 633 nm, depending on the polarisation, it reflects 95% across c and 92% along c, a contrast of 3 points.", "Between 0.5 and 5 eV, a small sphere of it in water absorbs with its most prominent peak at 2.92 eV, where its cross-section for each volume is 221 μm² per μm³ and ε is −3.7 + 1.3i for the polarisation that absorbs most. The sphere's plasmon needs ε₁ near −3.5 and a small ε₂.", "From 6.89 eV to 7.12 eV, ε₁ is negative for one polarisation and positive for another. But to count as hyperbolic it has to be larger in size than ε₂ in both, and no such range is 0.05 eV wide. Within that stretch it comes nearest at 7.06 eV, where ε is 0.08 + 2.3i across c and −0.07 + 1.9i along c."]}, "run_times": {"this_property": ["r²SCAN single point with independent-particle optics (6 atoms, 576 k-points, 288-point k-mesh for the optics, 87 bands, k·p interpolation between the k-points): 54 s on 4 vCPUs (AMD EPYC)."]}}